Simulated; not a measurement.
{"property": "hyperfine couplings of a paramagnetic defect, as ESR and ENDOR would see them", "host": "α-Al₂O₃", "formula": "Al2O3", "defect": "C on a site of Al next to Ga on a site of Al", "symbol": "C_Al–Ga_Al", "charge": 2, "spin_S": "1/2", "method": "Every coupling is calculated by DFT, and not measured, in the plane-wave PAW program VASP 6.6.1 (a patched build), with the tensors as in Szász, Hornos, Marsman and Gali (Phys. Rev. B 88, 075202). Each is under its method's name: the screened hybrid HSE06; DD-PBE0, an unscreened hybrid with a share of 1/ε∞ = 0.322 of exact exchange (with ε∞ from r²SCAN in our DFT code); the meta-GGA r²SCAN; or the GGA PBEsol. With less exact exchange a trapped carrier tends to spread further. The cell has 190 sites, on r²SCAN's lattice from our DFT code, with the Γ point alone, a cutoff of 405 eV and the PAW files Al_GW, C, Ga_d_GW and O. The starting structure and the spin came from an earlier search over sites, shapes and spins, in r²SCAN and HSE06 in our DFT code. HSE06 relaxed it at that spin, aiming at forces under 0.05 eV/Å. Each method was then made self-consistent at that one structure and spin, from HSE06's orbitals. The contact term includes VASP's perturbative term for the core's polarisation at C and O, which VASP finds with a GGA's potential in every method. It leaves out the frozen core's polarisation at Al and Ga. The calculation is scalar-relativistic, with no spin–orbit coupling, and so has no g shift and no orbital term. It has no vibrations either. Nuclear spins, moments and abundances are from EasySpin's table, after Stone (IAEA INDC(NDS)-0658 and 0650).", "lab_check": "For nuclei other than transition-metal guests' own, the method passed its check against 73 measured couplings of 45 centres: HSE06's median error in a coupling's size was 7%, with 65 within 30%. DD-PBE0's was 7%, r²SCAN's 10% and PBEsol's 19%. HSE06's median error in 16 measured quadrupole couplings' sizes was 8%, and 58 of 71 centres had the point group of their source's model. Signs weren't checked, and many of the measured values were read from abstracts or from others' tables. Another 8 measured centres have no finished calculation.", "known_error": "In tests in HSE06 on a few centres, the largest coupling of the atom with the most spin changed by up to 7% in a cell twice as large (5 centres, in SiC, AlN, Si₃N₄ and HfO₂), by up to 3% with a higher cutoff and finer grids (9 centres), and by under 1% when relaxed further (10). In the first two of those tests, weaker couplings changed by up to 11% and 6%. All of those were at the Γ point. For five more centres in smaller cells of InGaZnO₄, In₂O₃ and ZnO, three of them at a mean-value point, the higher cutoff and finer grids changed none by over 4%. In narrower gaps the spin reaches further, and the errors are larger: for Se⁺ in Si, in PBEsol, 512 sites on a mesh changed the nearest Si's coupling by about 20%, and a weaker one by over a factor of two. Each PAW file was tested on a few small radicals or free ions, against all-electron X2C in PySCF in the same functional, with the coupling's operator by our own code. Each isotope below has VASP's error in a for the worst test with s-like spin, and for the worst with pure p or d spin, whose a comes from polarisation alone, where there was such a test. Those errors are percentages of the all-electron HSE06 value, and a positive one lies on the side away from zero. With p or d spin, much of r²SCAN's and PBEsol's difference from HSE06 in a is this error in the core's treatment, so b and the atoms' spins compare the functionals more fairly. The field gradients weren't tested in that way. Quadrupole couplings of B, Zn, Ga, Ge and In may be somewhat off. Searching 61 defects again, with three times the random moves, found a lower state at 7 of their 183 stable charges (4%).", "definitions": "Couplings are for H = S·A·I, with the state's whole spin S, and include the sign of the isotope's magnetic moment. The isotropic part a is the contact term. The axial part b is half of the dipolar principal value of largest size, so an axial tensor has a + 2b along its axis and a − b across it. At g = 2, 28.0 MHz splits a line by 1 mT. Vzz is the electric field gradient's principal value of largest size, and η is |Vxx − Vyy|/|Vzz|. In the methods other than HSE06, b and Vzz are from the principal values whose axes lie nearest to HSE06's. An atom's spin is the net spin, in electrons, of all the space that is nearer to it than to any other atom, so a vacancy's is shared among its neighbours. The parts by angular momentum are those within its PAW sphere, which misses much of a diffuse orbital and can take in some of a neighbour's. Places are in Å from the defect's middle. They and the axes are in the Cartesian frame of the primitive cell below. A small v is a vacancy.", "notes": ["The quadrupole coupling of Al may be somewhat too small, through its PAW file."], "structure_in_HSE06": {"in_words": "One C lies 0.86 Å from a 6-fold site of Al, with 3 O at 1.28 to 1.30 Å. One Ga lies on a 6-fold site of Al, with 6 O at 1.81 to 2.35 Å. Those two atoms are 3.10 Å apart.", "atoms_as_element_x_y_z_spin": ["C 0.03 -1.36 0.75 0.00", "Ga -0.03 1.36 -0.75 0.00", "O 0.68 -0.25 0.81 0.00", "O 0.67 -2.49 0.73 0.01", "O -1.27 -1.36 0.75 0.00", "O -0.74 -0.10 -1.57 0.01", "O -0.93 2.84 -1.45 0.00", "O 1.74 1.47 -1.41 0.00", "O -1.41 1.40 0.77 0.00", "O 0.78 2.58 0.78 0.00", "O -0.82 -2.74 -1.62 0.76"]}, "spin_on_all_atoms_by_element": {"HSE06": {"Al": -0.02, "C": 0.0, "Ga": 0.0, "O": 1.02}, "DD-PBE0": {"Al": -0.02, "C": 0.0, "Ga": 0.0, "O": 1.02}, "r²SCAN": {"Al": -0.02, "C": 0.0, "Ga": 0.0, "O": 1.02}, "PBEsol": {"Al": -0.01, "C": 0.0, "Ga": 0.0, "O": 1.01}}, "isotopes": {"⁶⁹Ga": {"I": "3/2", "γ/2π_MHz/T": 10.248, "Q_barn": 0.171, "natural_abundance_percent": 60.108, "tests_on_radicals": {"with s-like spin": {"all_electron_a_in_HSE06_MHz": 1783, "VASP's_error_percent": {"HSE06": -1, "r²SCAN": -3, "PBEsol": 0}}, "with pure p spin": {"all_electron_a_in_HSE06_MHz": -310, "VASP's_error_percent": {"HSE06": 22, "r²SCAN": 31, "PBEsol": 5}}, "VASP's_error_in_b_in_HSE06_percent": -2}}, "¹³C": {"I": "1/2", "γ/2π_MHz/T": 10.708, "natural_abundance_percent": 1.07, "tests_on_radicals": {"with s-like spin": {"all_electron_a_in_HSE06_MHz": 288, "VASP's_error_percent": {"HSE06": 1, "r²SCAN": 9, "PBEsol": 5}}, "with pure p spin": {"all_electron_a_in_HSE06_MHz": 83.2, "VASP's_error_percent": {"HSE06": 5, "r²SCAN": 40, "PBEsol": 19}}, "VASP's_error_in_b_in_HSE06_percent": 3}}, "¹⁷O": {"I": "5/2", "γ/2π_MHz/T": -5.774, "Q_barn": -0.0256, "natural_abundance_percent": 0.038, "tests_on_radicals": {"with s-like spin": {"all_electron_a_in_HSE06_MHz": -275, "VASP's_error_percent": {"HSE06": 3, "r²SCAN": 15, "PBEsol": 6}}, "with pure p spin": {"all_electron_a_in_HSE06_MHz": -58.8, "VASP's_error_percent": {"HSE06": 5, "r²SCAN": 69, "PBEsol": 19}}, "VASP's_error_in_b_in_HSE06_percent": 2}}, "²⁷Al": {"I": "5/2", "γ/2π_MHz/T": 11.103, "Q_barn": 0.1466, "natural_abundance_percent": 100.0, "tests_on_radicals": {"with s-like spin": {"all_electron_a_in_HSE06_MHz": 640, "VASP's_error_percent": {"HSE06": -1, "r²SCAN": -5, "PBEsol": 0}}, "with pure p spin": {"all_electron_a_in_HSE06_MHz": -118, "VASP's_error_percent": {"HSE06": 4, "r²SCAN": 11, "PBEsol": -4}}, "VASP's_error_in_b_in_HSE06_percent": 0}}}, "about_the_shells": "No symmetry was imposed on the runs. The approximate point group has those of the crystal's operations that keep the nearby atoms within 0.07 Å (0.2 Å in a flexible network, if its bonds match), and the main spins and their couplings within 15%, in HSE06 or on a mesh if one was run. Spins and tensors are averaged over it, since the supercell and its k-point often have less symmetry than the defect. Where they split like nuclei by more than that, the group found is too low. A shell is the nuclei of one element that lie about as far from the defect's middle and whose principal values match within about 5% of the largest, by symmetry or by chance. Its values are their mean, and its place, neighbours and axis are those of one of them. Only the defect's own atoms, those with the most spin and the most strongly coupled are given, and none that lies nearly as close to the defect's image in the next cell. The values are for one frozen structure, whose spin can be gathered on fewer atoms than ESR finds. A real centre that hops or tunnels between like distortions shows their average, and one on another of the host's sites may differ.", "approximate_point_group": "C1", "shells": [{"nucleus": "⁶⁹Ga", "count": 1, "role": "the defect's own", "place_Å": "-0.03 1.36 -0.75", "from_the_nearest_atom_with_the_most_spin_Å": 4.26, "neighbours": "5 O at 1.81 to 2.12 Å", "spin_on_each_atom": {"HSE06": 0.0, "DD-PBE0": 0.0, "r²SCAN": 0.0, "PBEsol": 0.001}, "isotropic_a_MHz": {"HSE06": -1.55, "DD-PBE0": -1.13, "r²SCAN": -4.98, "PBEsol": -7.32}, "axial_b_MHz": {"HSE06": 0.35, "DD-PBE0": 0.29, "r²SCAN": 0.63, "PBEsol": 1.09}, "principal_values_in_HSE06_MHz": [-1.91, -1.9, -0.85], "axis_of_b_in_HSE06": "0.28 0.88 0.39", "quadrupole_coupling_eQVzz/h_MHz": {"HSE06": 31.6, "DD-PBE0": 32.1, "r²SCAN": 30.7, "PBEsol": 29.9}, "η_in_HSE06": 0.65}, {"nucleus": "¹³C", "count": 1, "role": "the defect's own", "place_Å": "0.03 -1.36 0.75", "from_the_nearest_atom_with_the_most_spin_Å": 2.87, "neighbours": "3 O at 1.28 to 1.30 Å", "spin_on_each_atom": {"HSE06": 0.0, "DD-PBE0": 0.001, "r²SCAN": 0.0, "PBEsol": 0.0}, "isotropic_a_MHz": {"HSE06": -0.08, "DD-PBE0": -0.08, "r²SCAN": -0.01, "PBEsol": -0.27}, "core's_part_of_a_in_HSE06_MHz": -0.08, "axial_b_MHz": {"HSE06": 0.79, "DD-PBE0": 0.82, "r²SCAN": 0.7, "PBEsol": 0.55}, "principal_values_in_HSE06_MHz": [1.49, -0.89, -0.84], "axis_of_b_in_HSE06": "0.25 0.49 0.84"}, {"nucleus": "¹⁷O", "count": 1, "role": "the one with the most spin in HSE06", "place_Å": "-0.82 -2.74 -1.62", "neighbours": "3 Al at 1.86 to 2.02 Å", "spin_on_each_atom": {"HSE06": 0.758, "DD-PBE0": 0.803, "r²SCAN": 0.664, "PBEsol": 0.54}, "spin_in_its_sphere_in_HSE06": {"s": 0.012, "p": 0.622}, "isotropic_a_MHz": {"HSE06": -51.2, "DD-PBE0": -58.0, "r²SCAN": -86.5, "PBEsol": -23.9}, "core's_part_of_a_in_HSE06_MHz": 99.3, "axial_b_MHz": {"HSE06": -118, "DD-PBE0": -125, "r²SCAN": -105, "PBEsol": -83.5}, "principal_values_in_HSE06_MHz": [-288, 67.3, 67.0], "axis_of_b_in_HSE06": "0.55 0.26 0.79", "quadrupole_coupling_eQVzz/h_MHz": {"HSE06": -12.3, "DD-PBE0": -13.3, "r²SCAN": -10.4, "PBEsol": -7.61}, "η_in_HSE06": 0.26}, {"nucleus": "¹⁷O", "count": 1, "place_Å": "-1.43 -4.08 -3.56", "from_the_nearest_atom_with_the_most_spin_Å": 2.43, "neighbours": "4 Al at 1.88 to 2.04 Å", "spin_on_each_atom": {"HSE06": 0.165, "DD-PBE0": 0.141, "r²SCAN": 0.187, "PBEsol": 0.195}, "spin_in_its_sphere_in_HSE06": {"s": 0.004, "p": 0.146}, "isotropic_a_MHz": {"HSE06": -25.1, "DD-PBE0": -26.5, "r²SCAN": -32.2, "PBEsol": -15.9}, "core's_part_of_a_in_HSE06_MHz": 23.9, "axial_b_MHz": {"HSE06": -28.7, "DD-PBE0": -25.0, "r²SCAN": -31.8, "PBEsol": -31.6}, "principal_values_in_HSE06_MHz": [-82.5, 3.74, 3.6], "axis_of_b_in_HSE06": "0.17 0.60 0.78", "quadrupole_coupling_eQVzz/h_MHz": {"HSE06": -1.16, "DD-PBE0": -0.94, "r²SCAN": -1.43, "PBEsol": -1.46}, "η_in_HSE06": 0.86}, {"nucleus": "²⁷Al", "count": 1, "place_Å": "0.10 -4.19 -2.33", "from_the_nearest_atom_with_the_most_spin_Å": 1.86, "neighbours": "6 O at 1.83 to 1.97 Å", "spin_on_each_atom": {"HSE06": -0.008, "DD-PBE0": -0.009, "r²SCAN": -0.008, "PBEsol": -0.004}, "spin_in_its_sphere_in_HSE06": {"s": -0.003, "p": -0.005, "d": -0.001}, "isotropic_a_MHz": {"HSE06": -26.8, "DD-PBE0": -27.4, "r²SCAN": -24.0, "PBEsol": -19.9}, "axial_b_MHz": {"HSE06": 1.19, "DD-PBE0": 1.27, "r²SCAN": 0.92, "PBEsol": 0.8}, "principal_values_in_HSE06_MHz": [-28.4, -27.6, -24.4], "axis_of_b_in_HSE06": "-0.36 0.80 0.48", "quadrupole_coupling_eQVzz/h_MHz": {"HSE06": -2.18, "DD-PBE0": -2.17, "r²SCAN": -2.31, "PBEsol": -2.79}, "η_in_HSE06": 0.78}, {"nucleus": "²⁷Al", "count": 1, "place_Å": "-2.40 -2.79 -0.61", "from_the_nearest_atom_with_the_most_spin_Å": 1.88, "neighbours": "5 O at 1.80 to 1.94 Å", "spin_on_each_atom": {"HSE06": -0.004, "DD-PBE0": -0.004, "r²SCAN": -0.004, "PBEsol": -0.002}, "spin_in_its_sphere_in_HSE06": {"s": -0.002, "p": -0.004}, "isotropic_a_MHz": {"HSE06": -19.0, "DD-PBE0": -19.9, "r²SCAN": -18.3, "PBEsol": -14.9}, "axial_b_MHz": {"HSE06": 1.07, "DD-PBE0": 1.09, "r²SCAN": 0.86, "PBEsol": 0.8}, "principal_values_in_HSE06_MHz": [-20.2, -20.0, -16.9], "axis_of_b_in_HSE06": "0.77 -0.06 -0.64", "quadrupole_coupling_eQVzz/h_MHz": {"HSE06": 5.64, "DD-PBE0": 5.58, "r²SCAN": 5.57, "PBEsol": 5.87}, "η_in_HSE06": 0.79}, {"nucleus": "²⁷Al", "count": 1, "place_Å": "0.08 -1.30 -2.71", "from_the_nearest_atom_with_the_most_spin_Å": 2.02, "neighbours": "6 O at 1.86 to 2.02 Å", "spin_on_each_atom": {"HSE06": -0.005, "DD-PBE0": -0.005, "r²SCAN": -0.005, "PBEsol": -0.004}, "spin_in_its_sphere_in_HSE06": {"s": -0.001, "p": -0.003, "d": -0.001}, "isotropic_a_MHz": {"HSE06": -10.3, "DD-PBE0": -10.4, "r²SCAN": -10.4, "PBEsol": -10.5}, "axial_b_MHz": {"HSE06": 0.93, "DD-PBE0": 1.0, "r²SCAN": 0.69, "PBEsol": 0.52}, "principal_values_in_HSE06_MHz": [-11.3, -11.1, -8.46], "axis_of_b_in_HSE06": "0.46 0.74 -0.49", "quadrupole_coupling_eQVzz/h_MHz": {"HSE06": 4.55, "DD-PBE0": 4.75, "r²SCAN": 3.94, "PBEsol": 3.5}, "η_in_HSE06": 0.39}, {"nucleus": "¹⁷O", "count": 1, "place_Å": "1.56 -1.38 -1.57", "from_the_nearest_atom_with_the_most_spin_Å": 2.74, "neighbours": "3 Al at 1.77 to 1.87 Å", "spin_on_each_atom": {"HSE06": 0.019, "DD-PBE0": 0.016, "r²SCAN": 0.029, "PBEsol": 0.041}, "spin_in_its_sphere_in_HSE06": {"s": 0.001, "p": 0.017}, "isotropic_a_MHz": {"HSE06": -3.74, "DD-PBE0": -3.91, "r²SCAN": -5.09, "PBEsol": -2.76}, "core's_part_of_a_in_HSE06_MHz": 2.75, "axial_b_MHz": {"HSE06": -3.67, "DD-PBE0": -3.18, "r²SCAN": -5.26, "PBEsol": -6.73}, "principal_values_in_HSE06_MHz": [-11.1, -0.09, -0.06], "axis_of_b_in_HSE06": "0.90 0.43 -0.12", "quadrupole_coupling_eQVzz/h_MHz": {"HSE06": 3.84, "DD-PBE0": 3.83, "r²SCAN": 3.71, "PBEsol": 3.57}, "η_in_HSE06": 0.25}], "agreement_between_methods": {"about": "Each is against HSE06. The overlap is 1 − Σ|s − s′|/Σ(|s| + |s′|) over all atoms, and is 1 where their spins are the same. The counts and the mean are over the shells above that have a principal value of 5 MHz or more in HSE06, and the mean is of the changes' sizes, in the principal value whose axis lies nearest to that of HSE06's largest.", "DD-PBE0": {"overlap_of_the_atoms'_spins": 0.96, "shells_with_the_same_sign_of_a": "6 of 6", "same_strongest_shell": true, "mean_change_in_the_largest_principal_value_percent": 5}, "r²SCAN": {"overlap_of_the_atoms'_spins": 0.91, "shells_with_the_same_sign_of_a": "6 of 6", "same_strongest_shell": true, "mean_change_in_the_largest_principal_value_percent": 13}, "PBEsol": {"overlap_of_the_atoms'_spins": 0.79, "shells_with_the_same_sign_of_a": "6 of 6", "same_strongest_shell": true, "mean_change_in_the_largest_principal_value_percent": 23}}, "host_crystal": {"space_group": "R-3c", "primitive_cell_Å": ["-4.7596 0.0000 0.0000", "2.3798 -4.1219 0.0000", "-2.3798 1.3740 4.3321"], "supercell_matrix": [[-2, -3, -1], [0, 2, -1], [3, 0, -1]], "nearest_image_Å": 12.7}, "run_times": ["a rough start in PBEsol or PBEsol+U, an HSE06 relaxation, and the couplings in HSE06 and then in the three other methods, in VASP (190 atoms): 7,869 s on 16 vCPUs (AMD EPYC)."]}